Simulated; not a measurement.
{"formula": "LaInGeS4", "space_group": "P2_1", "property": "point defect", "of": {"defect": "La on In's site"}, "method": {"name": "r²SCAN+rVV10 supercell at one k-point, searched from several starting structures in PBEsol, corrected for its size, and set against HSE06's band edges", "program": "VASP 6.6.1, with our DFT code for the band edges and the permittivity, and pydefect 0.10.1 for the correction"}, "notes": ["Charges from +2 to 0 were calculated, in a supercell of 56 atoms whose images lie 11.3 Å apart. There, at one mean-value k-point, away from Γ, VASP relaxed eleven defect structures with PBEsol, and then, with r²SCAN+rVV10, the best at each charge that the defect held. A relaxation stops, often at its first step in the second functional, once it is predicted to gain under 4 meV more in the first or 8 meV in the second, and that gain is counted. One that runs out of steps may have up to 50 meV left. The size correction (after Kumagai and Oba) uses a static permittivity of 15.1 to 19.4 by axis.", "Only the nearest neighbours are listed, so longer bonds may be left out.", "The remaining notes are on the crystal's structure and ground state.", "The gap in r²SCAN+rVV10 is typically 20 to 30% too narrow, by our tests."], "caution": "Some of these results are doubtful; see the notes after them.", "structure": {"cell": {"a": 6.658, "b": 6.712, "c": 8.517, "beta": 107.42}, "sites": [["La", "2a", 0.2355, 0, 0.0554], ["In", "2a", 0.2801, 0.0933, 0.5676], ["Ge", "2a", 0.2111, 0.5316, 0.8064], ["S", "2a", 0.0244, 0.2744, 0.2364], ["S", "2a", 0.0147, 0.2599, 0.7778], ["S", "2a", 0.4046, 0.5675, 0.0688], ["S", "2a", 0.4103, 0.5181, 0.6423]], "relaxed_in": "r²SCAN+rVV10", "starting_structure": "a calculated one from the Open Quantum Materials Database"}, "values": {"host_band_gap_eV": 2.17, "stable_charges": [2, 0], "further_charges_may_be_stable": true, "transition_levels": [{"charges": "+2/0", "above_valence_band_eV": 1.14, "below_conduction_band_eV": 1.03}], "formation_energy_with_fermi_level_at_valence_band_top_eV": {"+2": -1.01, "0": 1.26}, "formation_energy_with_fermi_level_in_mid_gap_eV": 1.16, "growth_for_these_energies": {"favours_the_defect": "most", "chemical_potentials_from_elements_at_0_K_eV": {"La": -5.63, "In": -0.99}, "in_equilibrium_with": ["the phases into which the crystal would decompose, in its place", "elemental Ge", "solid In₂S₃ from the Materials Project", "solid InGeS₃ from our own calculations", "solid La₉InGe₃S₂₁ (structure by analogy)"]}}, "ground_state": {"method": "r²SCAN+rVV10", "program": "our DFT code", "energy_above_hull_meV_per_atom": 126, "magnetic_order": "none"}, "notes_on_the_results": {"notes": ["Aligned by the mean electrostatic potential, HSE06's valence-band top lies 0.21 eV below r²SCAN+rVV10's, and its conduction-band bottom 0.23 eV above r²SCAN+rVV10's, whose gap is 1.73 eV with the supercell's settings. Unless it is said below, a deep level stays put while those edges move, so its depth changes by that edge's shift.", "The level (+2/0) takes more than one electron at once (negative U), and there the charge +1 lies 0.14 eV higher with its electron self-trapped (and its self-interaction taken out).", "At a charge of +2, it has 8 S at 3.04 to 3.38 Å, where In had 5 S at 2.99 to 3.18 Å, and lies 0.4 Å off the site. At a charge of 0, it has 6 S at 2.66 to 3.23 Å, where In had 5 S at 2.99 to 3.18 Å, and lies 0.5 Å off the site, and 2 S atoms have moved 0.7 Å off their sites.", "These energies put the crystal 126 meV per atom above its competing phases of other formulas, so it is taken as level with them, which narrows the chemical potentials' range or fixes them.", "The following capture's numbers are only for information, and aren't settled, since one of its two states is never stable. At a charge of +1 the defect can capture a hole from the valence-band top, which frees 1.28 eV. The atoms then move, by 4.5 amu^½ Å in mass-weighted distance, and give 0.87 eV to phonons, so the emission peaks at 0.41 eV. Of that relaxation, 0.14 eV is the correction for the cell's size, mostly for the ions' polarisation beyond it. The motion and its forces are only those within the cell. By the forces that set off that motion, the phonons' mean energy is 25 meV, and so the Huang–Rhys factor is 35. That makes the band 0.35 eV wide at half its height in the cold, and 0.52 eV at 300 K. The two states' parabolas cross 0.05 eV up, which is the classical barrier to capture without light. Any error in HSE06's gap passes into these energies. This capture is at the level (+2/+1), 1.28 eV above the valence-band top and 0.89 eV below the conduction-band bottom. That isn't among the levels above, since the state at a charge of +1 misses being stable by 0.14 eV where it comes nearest. In that state the electron traps itself. 29% of its orbital is on one Ge, with 43% in all on four S and 9% on one La, up to 5.3 Å away. The Ge's 4 bonds to S, of 2.21 to 2.24 Å, lengthen by between 0.06 and 0.31 Å. The Ge moves 0.19 Å relative to those neighbours.", "Where La has a partly filled d or f shell, its levels are less sure, since r²SCAN misplaces such a shell. Much of the conduction-band bottom lies on La, whose 4f levels r²SCAN+rVV10 misplaces, so the defect's levels are less sure than usual. No run was made at a negative charge, since the search stops where PBEsol shows no level of the defect's own for more electrons, so such a state isn't ruled out.", "With the Fermi level at the valence-band top, the formation energy is 0.27 eV at a charge of +1. By these runs that charge is never stable.", "With the Fermi level less than 0.50 eV above the valence-band top its energy is below zero, so it would form until it had pushed the Fermi level back. No growth is in equilibrium with so unstable a crystal. Its own atoms' chemical potentials are on average 0.13 eV higher than those that are used, and one element's may be many times that, which would shift the formation energies, but not the levels.", "The remaining notes are on the crystal's structure and ground state.", "The crystal's relaxation moved far from the starting structure."], "on_the_method": {"known_error": "This sort of defect wasn't checked systematically, but donors' levels deeper than 0.1 eV were 0.4 eV from measured ones on average, and anion vacancies' 0.6 eV; formation energies were 0.5 eV off for Schottky and Frenkel pairs, nearly all in halides, and a like calculation of neutral oxygen vacancies was 0.8 eV off."}}, "run_times": {"this_property": ["Our DFT code, r²SCAN single point (14 atoms, 24 k-points): 12 s on 4 vCPUs (AMD EPYC).", "Our DFT code, r²SCAN single point (14 atoms, 120 k-points): 12 s on 16 vCPUs (AMD EPYC).", "Our DFT code, r²SCAN single point with band energies, 2 runs (14 atoms, 24 k-points): 17 s (bands at 74 k-points) and 19 s (bands at 85 k-points) on 16 vCPUs (AMD EPYC).", "Our DFT code, r²SCAN single point with band energies (14 atoms, 60 k-points, bands at 4 k-points): 20 s on 4 vCPUs (AMD EPYC).", "Our DFT code, HSE06 single point with band energies (14 atoms, 24 k-points, bands at 4 k-points): 2.7 min on 16 vCPUs (AMD EPYC).", "Our DFT code, r²SCAN DFPT Γ-point phonons, permittivity and Born charges with their ground state (14 atoms, 48 k-points, further k-points of its own for the field's response): 83 s on 16 vCPUs (AMD EPYC).", "pydefect, finite-size charge corrections, 16 runs: 2 to 6 s each on 4 vCPUs, summing to 43 s.", "Its runs, timed or not, include those on the perfect crystal, and any on an element, but not those behind its hull of competing phases."]}}